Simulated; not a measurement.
{"material": "amorphous Si₅₇Sr₃₅Al₈ oxynitride with 36% N", "family": "silicate glasses and oxynitrides", "design": {"base": "Si", "second": "Sr", "second_percent": 35, "third": "Al", "third_percent": 8, "fourth": null, "fourth_percent": 0, "nitrogen": 36}, "nominal_atomic_percent": {"Al": 3.38, "N": 20.77, "O": 36.93, "Si": 24.11, "Sr": 14.8}, "method": "The learned potential PET-MAD-S 1.6 cooled 6 melts of about 101 atoms (starting temperature 3800 to 4300 K) at 83 to 94 K/ps, with its pressure corrected to DFT's, to 45% of their starting temperature, and then to 300 K in a few ps. r²SCAN+rVV10 then relaxed each glass's atoms and volume at 0 K. Springs kept the hot anions from pairing. So fast a quench leaves more disorder than a real glass has, and the composition may really crystallise or unmix. VASP then calculated the cells in r²SCAN+rVV10 at one k-point, without spin. A cell counts as relaxed if no force is over 0.15 eV/Å. A learned potential proposes how the ions follow a strain or a field, and directions in which it slides are pinned. That can leave one cell's modulus a fifth too high. The moduli are Voigt's averages, an upper bound. Neighbours are counted within 1.32 times the cation's usual distance to its three nearest anions, and their means are over the cations. The mean bond length averages each kind of bond's median. The formation energy is from the elements' crystals and molecules, whose runs had their own cutoff and k-meshes, with no correction. The electrons' responses are plain r²SCAN's. The spectrum is of independent electrons on a finer mesh, with the empty bands raised by HSE06's shift. Tauc's line is fitted where α is 30,000 to 200,000 per cm, and no gap is given where it ends well below the cells' lowest transitions. The index is at 633 nm, from ε∞ in a finite field, with that spectrum's dispersion.", "check_against_measurements": {"summary": "Against measurements on dense films and bulk glasses of oxides and oxynitrides, this method's mean error, and its root-mean-square error in a change, were: density 1% low and 5% (45 cases); Young's modulus 18% low and 21% (29 cases); index 1% high and 3% (34 cases); dielectric constant κ 3% low and 37% (76 cases); Tauc gap 13% low and 23% (31 cases, and 1 with no value). Over amorphous materials of all sorts, they were 1% high and 2% for 50 bond lengths, and 1% high and 13% for 53 coordination numbers. No formation energy or thermal conductivity was compared.", "properties": {"density": {"bar": "met", "least_change_taken_as_resolved": "12%"}, "Young's modulus": {"bar": "missed, with an error in a change of 21% (23% among films), against a bar of 11% and 64% for predicting no change", "least_change_taken_as_resolved": "26%"}, "refractive index": {"bar": "missed, with an error in a change of 4.1% among films, against a bar of 3.5% and 19% for predicting no change", "least_change_taken_as_resolved": "7%"}, "dielectric constant κ": {"bar": "missed, with an error in a change of 37% (45% among films), against a bar of 15% and 90% for predicting no change", "least_change_taken_as_resolved": "45%"}, "Tauc gap": {"bar": "missed, with an error in a change of 23%, against a bar of 9% and 39% for predicting no change", "least_change_taken_as_resolved": "26%"}, "mean bond length": {"bar": "missed, with an error in a change of 2.7% among films, against a bar of 2% and 22% for predicting no change", "least_change_taken_as_resolved": "4%"}, "mean coordination number": {"bar": "missed, with an error in a change of 13% (15% among films), against a bar of 10% and 69% for predicting no change", "least_change_taken_as_resolved": "17%"}}}, "density_g_per_cm3": {"mean": 3.484, "standard_error": 0.036, "cells": 6}, "youngs_modulus_gpa": {"mean": 91.867, "standard_error": 2.87, "cells": 6}, "refractive_index": {"mean": 1.763, "standard_error": 0.01, "cells": 4}, "static_dielectric_constant": {"mean": 9.413, "standard_error": 0.458, "cells": 4}, "tauc_gap_ev": {"mean": 4.836, "standard_error": 0.014, "cells": 4}, "mean_coordination": {"mean": 4.949, "standard_error": 0.032, "cells": 6}, "mean_bond_length_angstrom": {"mean": 2.141, "standard_error": 0.007, "cells": 6}, "formation_energy_ev_per_atom": {"mean": -2.432, "standard_error": 0.007, "cells": 6}, "reuss_lower_bound_on_youngs_modulus_gpa": 83.076, "neighbours": {"Al": {"N": {"number": 1.9, "median_distance_angstrom": 1.86}, "O": {"number": 2.1, "median_distance_angstrom": 1.786}}, "N": {"Al": {"number": 0.302, "median_distance_angstrom": 1.86}, "Si": {"number": 2.183, "median_distance_angstrom": 1.715}, "Sr": {"number": 1.31, "median_distance_angstrom": 2.719}}, "O": {"Al": {"number": 0.188, "median_distance_angstrom": 1.786}, "Si": {"number": 1.386, "median_distance_angstrom": 1.655}, "Sr": {"number": 1.964, "median_distance_angstrom": 2.593}}, "Si": {"N": {"number": 1.884, "median_distance_angstrom": 1.715}, "O": {"number": 2.116, "median_distance_angstrom": 1.655}}, "Sr": {"N": {"number": 1.833, "median_distance_angstrom": 2.719}, "O": {"number": 4.867, "median_distance_angstrom": 2.593}}}, "spectrum": {"note": "Near and below the gap it includes the defect states that so fast a quench leaves.", "photon_energy_ev": [3.8, 4.3, 4.8, 5.3, 5.8, 6.3, 6.8, 7.3, 7.8], "epsilon_2": [0.005, 0.016, 0.052, 0.138, 0.348, 0.585, 1.015, 1.458, 1.908]}, "notes_on_the_results": {"remarks": ["HSE06's highest filled and lowest empty levels at Γ, which may be a defect's, lie 3.04, 4.12, 4.17, 3.65 eV apart in the cells. It puts the six levels on each side of the gap 0.93 eV further apart, on average, than r²SCAN does.", "Tauc's line is fitted to the cells' mean r²SCAN spectrum of independent electrons, raised by that much, where α is 30,000 to 200,000 cm⁻¹. α first reaches 10,000 cm⁻¹ at 5.00 eV and 100,000 cm⁻¹ at 6.40 eV.", "The cells' own indices are 1.768, 1.771, 1.779, 1.733, and those cells' mean density is 3.463 g/cm³."]}, "run_times": ["melt and quench on the learned potential PET-MAD-S 1.6 (with VASP's single points, to correct its pressure), 6 runs (97 to 104 atoms): 3,644 to 7,431 s each on 4 vCPUs (AMD EPYC, Intel Xeon).", "r²SCAN+rVV10 relaxation in VASP, 6 runs (97 to 104 atoms): 260 to 1,908 s each on 16 vCPUs (AMD EPYC, Intel Xeon).", "r²SCAN response to a field in VASP, 4 runs (97 to 104 atoms): 1,197 to 3,197 s each on 16 vCPUs (AMD EPYC, Intel Xeon).", "r²SCAN+rVV10 force constants in VASP, 4 runs (97 to 104 atoms): 532 to 775 s each on 16 vCPUs (AMD EPYC, Intel Xeon).", "r²SCAN+rVV10 elastic constants in VASP, 6 runs (97 to 104 atoms): 666 to 1,323 s each on 16 vCPUs (AMD EPYC, Intel Xeon).", "HSE06 levels in VASP, 4 runs (97 to 104 atoms): 185 to 257 s each on 16 vCPUs (AMD EPYC, Intel Xeon).", "r²SCAN optical spectrum in VASP, 4 runs (97 to 104 atoms): 630 to 2,192 s each on 16 vCPUs (AMD EPYC, Intel Xeon)."]}